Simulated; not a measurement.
{"formula": "Cu2ZnSiTeS3", "space_group": "Cm", "property": "point defect", "of": {"defect": "Pm on Cu's site"}, "method": {"name": "HSE06 supercell at one k-point, with the atoms held where r²SCAN left them after a search in PBEsol, and corrected for its size, with the 4f electrons of Pm held in the core, as many as Pm³⁺ has", "program": "VASP 6.6.1, with our DFT code for the band gap and the permittivities, and pydefect 0.10.1 for the correction", "known_error": "This sort of defect wasn't checked systematically, but donors' levels deeper than 0.1 eV were 0.3 eV from measured ones on average, and anion vacancies' 0.5 eV; any level at which the 4f shell of Pm gains or loses an electron is missing, and so is any charge that needs one."}, "notes": ["Charges from +2 to 0 were calculated, in a supercell of 48 atoms whose images lie 10.1 Å apart. There, at one mean-value k-point, away from Γ, VASP relaxed eleven defect structures with PBEsol, and then, with r²SCAN, the best at each charge that the defect held. A relaxation stops, often at its first step in the second functional, once it is predicted to gain under 4 meV more in the first or 8 meV in the second, and that gain is counted. One that runs out of steps may have up to 50 meV left. The size correction (after Kumagai and Oba) uses a static permittivity of 9.5 to 10.7 by axis.", "VASP then ran HSE06 on three of the defect's structures and on the perfect cell, with the atoms held. Those are the states that were stable in r²SCAN or might become so, and the hybrid hasn't tested any other charge. The valence-band top is the perfect cell's highest level, moved by r²SCAN's step from its k-point to the true top, and the gap of 1.8 eV is HSE06's by our DFT code. These values leave out spin–orbit coupling, which hardly changes the ground state's gap.", "Only the nearest neighbours are listed, so longer bonds may be left out.", "The remaining notes are on the crystal's structure and ground state.", "r²SCAN puts Cu's and Ag's filled d levels too high, so such a compound's gap is typically 0.6 to 1.1 eV too narrow, and can close."], "caution": "Some of these results are doubtful; see the notes after them.", "values": {"host_band_gap_eV": 1.85, "stable_charges": [2, 1, 0], "further_charges_may_be_stable": true, "transition_levels": [{"charges": "+2/+1", "above_valence_band_eV": 1.03, "below_conduction_band_eV": 0.82}, {"charges": "+1/0", "above_valence_band_eV": 1.59, "below_conduction_band_eV": 0.26}]}, "structure": {"cell": {"a": 7.723, "b": 7.565, "c": 6.612, "beta": 124.77}, "sites": [["Cu", "4b", 0, 0.2187, 0], ["Zn", "2a", 0.4912, 0, 0.46], ["Si", "2a", 0.9632, 0, 0.4617], ["Te", "2a", 0.3554, 0, 0.7403], ["S", "2a", 0.8618, 0, 0.7052], ["S", "4b", 0.3581, 0.2681, 0.2246]], "relaxed_in": "r²SCAN", "starting_structure": "a calculated one from the Open Quantum Materials Database"}, "ground_state": {"method": "r²SCAN", "program": "our DFT code", "energy_above_hull_meV_per_atom": 50, "magnetic_order": "none"}, "notes_on_the_results": {"notes": ["As the Fermi level rises through the gap, the defect's charge goes from +2 to +1, then 0. (+2/+1) lies 1.03 eV above the valence-band top and 0.82 eV below the conduction-band bottom. (+1/0) lies 1.59 eV above the valence-band top and 0.26 eV below the conduction-band bottom. No negative state was found to be stable in the gap.", "Counting from the valence-band top, the study from r²SCAN's energies, in the same gap, has (+2/+1) at 1.06 eV; (+1/0) at 1.57 eV.", "At a charge of +2, it has 3 S at 2.65 Å, 1 Cu at 2.91 Å and 1 Te at 3.10 Å, where Cu had 3 S at 2.30 Å and 1 Te at 2.56 Å, and lies 0.7 Å off the site. At a charge of +1, with one unpaired electron and 49% of the atoms' spin on one Pm, it has 3 S at 2.65 to 2.71 Å, 1 Cu at 2.90 Å, 1 Zn at 3.09 Å and 1 Te at 3.14 Å, where Cu had 3 S at 2.30 Å and 1 Te at 2.56 Å, and lies 0.8 Å off the site. At a charge of 0, it has 4 S at 2.67 to 3.41 Å, 1 Cu at 2.92 Å, 1 Zn at 2.96 Å, 2 Te at 3.11 to 3.52 Å and 1 Si at 3.13 Å, where Cu had 3 S at 2.30 Å and 1 Te at 2.56 Å, and lies 0.8 Å off the site.", "The 4f electrons of Pm are held in the core, so any band edge, level or trapping that they would bring is left out. No run was made at a negative charge, since the search stops where PBEsol shows no level of the defect's own for more electrons, so such a state isn't ruled out. Not every starting structure settled in the search for a distortion that traps an electron at a charge of +2, so a lower state at a charge of +1 may have been missed."]}, "run_times": {"this_property": ["Our DFT code, r²SCAN single point (8 atoms, 60 k-points): 8 s on 4 vCPUs (AMD EPYC).", "Our DFT code, HSE06 single point with band energies (8 atoms, 100 k-points, bands at 3 k-points): 75 s on 16 vCPUs (AMD EPYC).", "Our DFT code, r²SCAN single point with band energies (8 atoms, 128 k-points, bands at 4 k-points): 14 s on 4 vCPUs (AMD EPYC).", "Our DFT code, r²SCAN DFPT Γ-point phonons, permittivity and Born charges with their ground state (8 atoms, 128 k-points, further k-points of its own for the field's response): 55 s on 16 vCPUs (AMD EPYC).", "pydefect, finite-size charge corrections, 10 runs: 2 to 3 s each on 4 vCPUs, summing to 22 s.", "Its runs, timed or not, include those on the perfect crystal, and the semilocal search for the defect's structures."]}}